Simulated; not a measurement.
{"formula": "Rb4La3UTe8", "space_group": "R-3m", "property": "magnetic ordering temperature, exchange couplings and magnons", "method": {"name": "r²SCAN+rVV10 fit to collinear orders' energies, with a classical Monte Carlo", "program": "The DFT code and UppASD 6.0.2", "known_error": "Our tests had too few crystals with such spins to give its error."}, "notes": ["These values belong to the calculated collinear order, which may well not be the real one, and another order would have others.", "The couplings are from the energies of collinear orders, with the relaxed crystal held. 6 runs were made, in cells of up to 32 atoms. The k-meshes have 18 to 25 points.", "The Curie–Weiss temperature is much rougher than an ordering temperature, and can have the wrong sign where couplings compete.", "With the same couplings, quantum spins S would have mean-field and Curie–Weiss temperatures (S + 1)/S times as large as these classical ones.", "The remaining notes are on the crystal's structure and ground state.", "A partly filled 5f shell has several states in r²SCAN, and a calculation can end in one that is up to 0.1 eV per atom above the lowest, with another gap and another ranking of the magnetic orders.", "The ground state's moments on uranium are the spins alone, without the orbital moments that spin–orbit coupling brings. The real moments on uranium, and their order, may be quite different, or they may vanish.", "With moments on an open 5f shell, the gap in r²SCAN+rVV10 was typically one to two thirds of HSE06's in our tests, both without spin–orbit coupling, which may narrow them.", "With spin–orbit coupling a gap in r²SCAN+rVV10 is usually too narrow, so it needn't be nearer the real one than the gap without.", "r²SCAN+rVV10 can choose the wrong magnetic order, or give one to a crystal that really has none."], "caution": "Some of these results are doubtful; see the notes after them.", "structure": {"cell": {"a": 9.384, "c": 25.26}, "sites": [["Rb", "3a", 0, 0, 0], ["Rb", "9e", 0.5, 0, 0], ["La", "9d", 0.5, 0, 0.5], ["U", "3b", 0, 0, 0.5], ["Te", "6c", 0, 0, 0.2369], ["Te", "18h", 0.1649, 0.8351, 0.5697]], "relaxed_in": "r²SCAN+rVV10", "starting_structure": "a calculated one from the Alexandria database"}, "values": {"curie_temperature_K": null}, "ground_state": {"method": "r²SCAN+rVV10", "program": "dft", "energy_above_hull_meV_per_atom": 0, "magnetic_order": "ferromagnetic", "kind_of_order_is_decided_in_this_method": false}, "notes_on_the_results": {"notes": ["Because of the f moments of U, none of the figures below is given as a value.", "They are fitted to E = −Σ J e·e over pairs of unit vectors, so a positive J favours parallel spins. There are 2 couplings, out to 10.0 Å, which take in those of longer bonds. The fit misses the energies by 0.00 meV per spin, where those energies span 0.37 meV per spin. The spins are U 3.0 μB, by the orders' net moments. Spin–orbit coupling is left out, and the functional describes the f moments of U badly, so what follows may be far from the truth.", "The chief couplings in meV, each with the first atom's number of such neighbours: U–U +0.08 (6 at 9.38 Å), +0.01 (6 at 10.01 Å).", "All of one atom's couplings add up to: U +0.55 meV.", "In the model this order is stable against every small turn, so no spiral, canting or other order lies lower.", "In a classical Monte Carlo (UppASD) it orders at 1.5 K, against 2.1 K in mean field. The order's stiffness depends on distant couplings, which stand in for all longer ones, so the Monte Carlo's figure is rough. The Curie–Weiss temperature is +2.1 K for these classical spins.", "Magnons, by UppASD's linear spin-wave theory without anisotropy: their band is 0.54 meV wide, and the stiffness D of ħω = Dq² is 4.0 meV Å², the geometric mean of three principal values that run from 1.1 to 7.6. That is an exchange stiffness A of 0.01 pJ/m. But the long waves depend too much on distant couplings for that to be given as a value.", "The remaining notes are on the crystal's structure and ground state.", "The magnetic order is undecided, since the lowest states are too close to rank with confidence.", "The gap depends on the order: in r²SCAN+rVV10 and on the same k-points, another state, with opposed spins and no net moment, has a gap that is 0.05 eV wider."]}, "run_times": {"this_property": ["r²SCAN+rVV10 single point, 6 runs (32 atoms, spin-polarised): from 8.5 min (25 k-points) to 39 min (18 k-points) on 16 vCPUs (Intel Xeon), summing to 2.2 h.", "UppASD, classical Heisenberg Monte Carlo temperature scan with the model's ground state and spin waves (1 spin and 6 couplings per cell, supercells of some thousands of spins): 21 s on 16 vCPUs (AMD EPYC).", "Together these used 36 vCPU-hours."]}}